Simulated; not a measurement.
{"conductor": "Cu (fcc)", "boundary": "Σ5 (210)[001] symmetric tilt boundary", "disorientation_deg": 36.9, "guest": "Ti", "series": ["The resistance that guests add to the Σ5 (210)[001] symmetric tilt boundary of Cu (fcc)", "The resistance that Ti adds to conductors' grain boundaries"], "method": "Landauer transmission at zero bias between two semi-infinite perfect crystals, from plane-wave PAW DFT in our DFT code, in r²SCAN, PBEsol and LAK (the meta-GGA of Lebeda, Aschebrock and Kümmel), all on one structure. The junction's potential comes from a slab of 61 atoms, with about 15 Å or more of each crystal, k-points that span 38 Å or more, a Gaussian smearing of 0.1 eV and no search for lower electronic states. Each crystal's potential comes from a bulk run of its own. The plane waves fade out smoothly around 450 eV in r²SCAN, 360 eV in PBEsol and 570 eV in LAK. The conductance per area, G, is averaged over the electrons' energies at 300 K, with the atoms at rest, and is summed over 670 inequivalent k-points in r²SCAN, which the program refined. With G₁ and G₂ the perfect crystals' ballistic conductances, the specific resistance is 1/G − (1/G₁ + 1/G₂)/2, a formula that takes the arriving electrons' directions to be randomised. 1 fΩ m² is 10⁻¹⁵ Ω m². Those sizes and methods are of the cell with 7.0 guests per nm². The clean boundary has the same cutoffs, in its own repeat.", "structure_found_by": "The clean boundary is flat, ordered and at 0 K. 1,082 trials on interatomic potentials, ranked by the learned potential PET-MAD, proposed its forms. r²SCAN relaxed the best in a periodic bicrystal, whose boundaries are about 12 Å apart, and this is the lowest that ended soundly, or the simplest that ties with it. It was then set between two perfect crystals at r²SCAN's lattice, which were held at the offset of that bicrystal's grains, and r²SCAN relaxed the 19 Å between them again, in a slab with about 7 Å or more of each. At 1.17 guests per nm², a learned potential proposed the guest's sites, r²SCAN relaxed 6 of them, and the lowest sound one was taken. Each denser cell starts from that site in a smaller repeat, with no new search, so it needn't be the lowest form at its coverage, and whether it would form wasn't calculated. Every cell was relaxed as a bicrystal with guests at one of its two boundaries, whose grains could part and slide, and then between perfect crystals as the clean one was. The guests are an ordered array, and not a random one. The dilute guest had no moment over 0.1 μB, so no cell has spin.", "tests": "On 15 ordered grain boundaries in 11 conductors, 25 Å of each crystal in the slab changed the resistance by at most 0.5%. Relaxing a region about 10 Å thicker around each of those boundaries changed its resistance by at most 2%. As a second code, SIESTA with TBtrans repeated 200 of our smaller ordered boundaries in PBEsol, on the same structures and by the same formula. Of those, 95 had a guest, and 183 were drawn at random. It gave no result on 2 more. Our DFT code's whole resistance differed from SIESTA's by a median 1.3%, and by at most 20%. In seven null tests, in which the guest was the host's own atom in a shaken supercell, the resistance came within 1.5% of the clean boundary's, and our margin for a real change is twice that. Without the refined run, what the guests add in the main method moved by a median 0.2% of the clean boundary's resistance, and by at most 3%, in 51 cells of 19 cases. A null test at copper's coherent twin was then 3.6% off, so without that run the margin is 7% at a boundary that reflects under a tenth.", "lab_check": "We found no usable measurement of what a known amount of an impurity adds to a boundary's resistance. On elemental metals' clean boundaries this method missed its lab check, as in earlier studies, since real polycrystals resisted up to several times as much.", "the_dilute_site": {"about": "In r²SCAN, PBEsol and RPBE, on r²SCAN's structures, scaled to each method's lattice, at a fixed length and at 0 K. A negative energy favours the boundary over the guest's lowest site in the bulk. In 20 tests, twice the area moved such an energy by about 0.04 eV on average (3 to 6% of the mean size), and by 0.2 eV at most. The lab check above isn't of these energies.", "sort": "in place of Cu", "distance_from_the_boundary's_plane_A": 1.33, "segregation_energy_eV": {"r²SCAN": -0.39, "PBEsol": -0.39, "RPBE": -0.29}}, "by_coverage": [{"guests_per_nm2": 1.17, "guests'_spacing_along_their_rows_and_between_those_A": [8.8, 9.8], "doubts": ["Some of these results are doubtful; see the notes after them."], "results": {"r²SCAN": {"specific_resistance_fOhm_m2": 0.301, "conductance_per_fOhm_m2": 0.8584, "perfect_crystal's_ballistic_conductance_per_fOhm_m2": 1.16, "percent_of_channels_reflected": 25.9, "program's_estimate_of_the_k_sum's_error_in_the_conductance_percent": 0.7}, "PBEsol": {"specific_resistance_fOhm_m2": 0.302, "conductance_per_fOhm_m2": 0.8593, "perfect_crystal's_ballistic_conductance_per_fOhm_m2": 1.16, "percent_of_channels_reflected": 25.9, "program's_estimate_of_the_k_sum's_error_in_the_conductance_percent": 0.7}, "LAK": {"specific_resistance_fOhm_m2": 0.302, "conductance_per_fOhm_m2": 0.8558, "perfect_crystal's_ballistic_conductance_per_fOhm_m2": 1.15, "percent_of_channels_reflected": 25.9, "program's_estimate_of_the_k_sum's_error_in_the_conductance_percent": 0.7}}, "clean_boundary's_specific_resistance_fOhm_m2": {"r²SCAN": 0.141, "PBEsol": 0.139, "LAK": 0.145}, "added_resistance_fOhm_m2": {"r²SCAN": 0.16, "PBEsol": 0.163, "LAK": 0.157}, "added_as_percent_of_the_clean": {"r²SCAN": 113, "PBEsol": 117, "LAK": 109}, "agreement": "All 3 methods with a value have it raise the resistance, by 109% to 117%.", "in_r²SCAN": {"guest's_neighbours_within_1.25_times_its_shortest_bonds_A": {"Cu": [2.51, 2.51, 2.57, 2.66, 2.67, 2.71, 2.74, 2.75, 2.86, 2.88, 2.97, 2.98, 2.99, 3.04, 3.04]}, "widening_over_the_clean_boundary_A": 0.0, "grains'_slide_from_the_start_A": 0.39, "largest_change_in_a_distance_under_3.5_A_from_the_start_A": 0.28, "guest's_Bader_charge_e": 1.44}, "notes_on_the_results": {"doubts": ["From its start at the searched site the grains slid by 0.4 Å, and neighbours' distances changed by up to 0.3 Å. So the boundary has changed its form, and the added resistance includes that.", "In r²SCAN and PBEsol and LAK this cell or the clean one lacks the second, refined self-consistent run, so their difference is less sure."]}}, {"guests_per_nm2": 3.5, "guests'_spacing_along_their_rows_and_between_those_A": [4.4, 6.5], "doubts": ["Some of these results are doubtful; see the notes after them."], "results": {"r²SCAN": {"specific_resistance_fOhm_m2": 0.485, "conductance_per_fOhm_m2": 0.7412, "perfect_crystal's_ballistic_conductance_per_fOhm_m2": 1.16, "percent_of_channels_reflected": 36.0, "program's_estimate_of_the_k_sum's_error_in_the_conductance_percent": 0.6}, "PBEsol": {"specific_resistance_fOhm_m2": 0.484, "conductance_per_fOhm_m2": 0.7429, "perfect_crystal's_ballistic_conductance_per_fOhm_m2": 1.16, "percent_of_channels_reflected": 36.0, "program's_estimate_of_the_k_sum's_error_in_the_conductance_percent": 0.6}, "LAK": {"specific_resistance_fOhm_m2": 0.491, "conductance_per_fOhm_m2": 0.7367, "perfect_crystal's_ballistic_conductance_per_fOhm_m2": 1.15, "percent_of_channels_reflected": 36.2, "program's_estimate_of_the_k_sum's_error_in_the_conductance_percent": 0.7}}, "clean_boundary's_specific_resistance_fOhm_m2": {"r²SCAN": 0.141, "PBEsol": 0.139, "LAK": 0.145}, "added_resistance_fOhm_m2": {"r²SCAN": 0.344, "PBEsol": 0.345, "LAK": 0.346}, "added_as_percent_of_the_clean": {"r²SCAN": 244, "PBEsol": 248, "LAK": 239}, "agreement": "All 3 methods with a value have it raise the resistance, by 239% to 248%.", "in_r²SCAN": {"guest's_neighbours_within_1.25_times_its_shortest_bonds_A": {"Cu": [2.48, 2.48, 2.53, 2.64, 2.64, 2.72, 2.74, 2.77, 2.78, 2.86, 2.87, 3.01, 3.04, 3.06, 3.07]}, "widening_over_the_clean_boundary_A": -0.01, "grains'_slide_from_the_start_A": 0.86, "largest_change_in_a_distance_under_3.5_A_from_the_start_A": 0.61, "guest's_Bader_charge_e": 1.44}, "notes_on_the_results": {"doubts": ["From its start at the searched site the grains slid by 0.9 Å, and neighbours' distances changed by up to 0.6 Å. So the boundary has changed its form, and the added resistance includes that.", "In r²SCAN and PBEsol and LAK this cell or the clean one lacks the second, refined self-consistent run, so their difference is less sure."]}}, {"guests_per_nm2": 7.0, "guests'_spacing_along_their_rows_and_between_those_A": [3.6, 4.0], "doubts": ["Some of these results are doubtful; see the notes after them."], "results": {"r²SCAN": {"specific_resistance_fOhm_m2": 0.731, "conductance_per_fOhm_m2": 0.6268, "perfect_crystal's_ballistic_conductance_per_fOhm_m2": 1.16, "percent_of_channels_reflected": 45.8, "program's_estimate_of_the_k_sum's_error_in_the_conductance_percent": 0.6}, "PBEsol": {"specific_resistance_fOhm_m2": 0.739, "conductance_per_fOhm_m2": 0.6246, "perfect_crystal's_ballistic_conductance_per_fOhm_m2": 1.16, "percent_of_channels_reflected": 46.1, "program's_estimate_of_the_k_sum's_error_in_the_conductance_percent": 0.7}, "LAK": {"specific_resistance_fOhm_m2": 0.752, "conductance_per_fOhm_m2": 0.6177, "perfect_crystal's_ballistic_conductance_per_fOhm_m2": 1.15, "percent_of_channels_reflected": 46.5, "program's_estimate_of_the_k_sum's_error_in_the_conductance_percent": 0.6}}, "clean_boundary's_specific_resistance_fOhm_m2": {"r²SCAN": 0.141, "PBEsol": 0.139, "LAK": 0.145}, "added_resistance_fOhm_m2": {"r²SCAN": 0.59, "PBEsol": 0.6, "LAK": 0.607}, "added_as_percent_of_the_clean": {"r²SCAN": 418, "PBEsol": 431, "LAK": 419}, "agreement": "All 3 methods with a value have it raise the resistance, by 418% to 431%.", "in_r²SCAN": {"guest's_neighbours_within_1.25_times_its_shortest_bonds_A": {"Cu": [2.39, 2.41, 2.41, 2.69, 2.69, 2.73, 2.78, 2.78, 2.85, 2.85, 2.88, 2.92]}, "widening_over_the_clean_boundary_A": 0.05, "grains'_slide_from_the_start_A": 0.86, "largest_change_in_a_distance_under_3.5_A_from_the_start_A": 0.54, "guest's_Bader_charge_e": 1.43}, "notes_on_the_results": {"doubts": ["From its start at the searched site the grains slid by 0.9 Å, and neighbours' distances changed by up to 0.5 Å. So the boundary has changed its form, and the added resistance includes that.", "In r²SCAN and PBEsol and LAK this cell or the clean one lacks the second, refined self-consistent run, so their difference is less sure.", "An atom moved by 0.3 Å in the last relaxation, so this form differs from the bicrystal's."]}}], "the_boundary": {"about": "In r²SCAN, for the clean boundary in the periodic bicrystal. A bond joins atoms within 3.05 Å. An atom is disturbed if its neighbours lie, as a root mean square, over a tenth of the shortest bond from their places in either grain.", "lattice_constants_A": [3.576, 3.576, 3.576], "energy_J_m2": 0.999, "excess_volume_A3_per_A2": 0.35, "repeat's_area_A2": 14.3, "the_boundary's_plane_is": "a mirror", "disturbed_atoms_per_nm2": 35.0, "net_bonds_missing_per_nm2": 21.0, "shortest_distances_A": {"bicrystal": {"Cu–Cu": 2.27}, "bulk": {"Cu–Cu": 2.53}}}, "structure_at_7.0_guests_per_nm2": {"guest's_place_among_the_atoms_between_counted_from_0": 10, "repeat_in_the_plane_A": [[3.5757, 0.0, 0.0], [-1.7878, 3.9977, 0.0]], "lower_crystal": {"fills_the_heights_below_A": 2.986, "vectors_A": [[-3.5757, 0.0, 0.0], [-1.7878, -3.9977, 0.0], [-1.7878, -1.5991, 0.7995]], "atoms_A": [["Cu", 0.891, 0.791, 5.784]]}, "atoms_between_A": [["Cu", 0.891, 1.597, 3.382], ["Cu", 0.891, 4.0, 4.193], ["Cu", -0.897, 2.406, 4.99], ["Cu", 0.891, 0.809, 5.792], ["Cu", 0.891, 3.21, 6.596], ["Cu", 2.679, 1.608, 7.387], ["Cu", 0.891, 0.022, 8.229], ["Cu", 0.891, 2.463, 8.97], ["Cu", 2.679, 0.813, 9.792], ["Cu", 0.891, 1.629, 11.198], ["Ti", -0.897, 3.24, 11.045], ["Cu", 2.679, 0.772, 12.529], ["Cu", 0.891, 2.459, 13.384], ["Cu", 0.891, 0.033, 14.095], ["Cu", 2.679, 1.625, 14.94], ["Cu", 0.891, 3.239, 15.734], ["Cu", 0.891, 0.843, 16.532], ["Cu", -0.897, 2.449, 17.333], ["Cu", 2.679, 0.055, 18.134], ["Cu", 0.891, 1.66, 18.939], ["Cu", -0.897, 3.263, 19.738], ["Cu", 2.679, 0.869, 20.537], ["Cu", 0.891, 2.474, 21.344]], "upper_crystal": {"fills_the_heights_above_A": 21.739, "vectors_A": [[3.5757, 0.0, 0.0], [1.7878, 3.9977, 0.0], [1.7878, 1.5991, 0.7995]], "atoms_A": [["Cu", 0.891, 4.077, 18.141]]}}, "run_times": ["r²SCAN relaxation between two leads, in our DFT code, 2 runs (41 atoms): 29 to 88 s each on 16 vCPUs (AMD EPYC).", "r²SCAN relaxation of a bicrystal and its third vector, in our DFT code (180 atoms): 231 s on 32 vCPUs (AMD EPYC).", "r²SCAN relaxation of a bicrystal and its third vector, in our DFT code (180 atoms): 12 s on one H200.", "r²SCAN relaxation between two leads, in our DFT code, 2 runs (82 to 246 atoms): 104 to 627 s each on 32 vCPUs (AMD EPYC).", "r²SCAN transmission in our DFT code (366 atoms): 413 s on one H100.", "PBEsol transmission in our DFT code (366 atoms): 346 s on one H100.", "LAK transmission in our DFT code (366 atoms): 483 s on one H100.", "r²SCAN transmission in our DFT code, 2 runs (61 atoms): 501 to 525 s each on 16 vCPUs (AMD EPYC, Intel Xeon).", "PBEsol transmission in our DFT code, 2 runs (61 atoms): 313 to 640 s each on 16 vCPUs (AMD EPYC, Intel Xeon).", "LAK transmission in our DFT code, 2 runs (61 atoms): 407 to 563 s each on 16 vCPUs (AMD EPYC, Intel Xeon).", "r²SCAN relaxation of a bicrystal and its third vector, in our DFT code, 4 runs (30 to 60 atoms): 8 to 184 s each on 16 vCPUs (AMD EPYC).", "r²SCAN transmission in our DFT code (122 atoms): 675 s on 32 vCPUs (AMD EPYC).", "PBEsol transmission in our DFT code (122 atoms): 2,038 s on 32 vCPUs (Intel Xeon).", "LAK transmission in our DFT code (122 atoms): 946 s on 32 vCPUs (AMD EPYC)."]}